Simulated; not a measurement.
{"formula": "LaEu2TaO6", "space_group": "C2/m", "property": "magnetic ground state among collinear orders", "method": {"name": "r²SCAN", "program": "dft", "known_error": "On compounds whose moments are Eu's in our tests, it told rightly whether a magnet has a net moment or is an antiferromagnet in 40 of 65, gave a net moment to 25 of the 51 antiferromagnets, and gave moments to all 6 that have no magnetic order. Its competing phases and elements may have used any of our builds. Put on one zero, their energies agreed within 0.13 meV per atom in nine of ten, but about one magnetic run in fifty ended in another state."}, "notes": ["The moments are spins alone, and a site's is that within a sphere whose radius is about 0.4 of its atom's shortest bond.", "The values with spin–orbit coupling rest on a further run, with no atom moved and the spins started along c. All the others leave it out.", "r²SCAN can make the volume of a compound of divalent Eu 5% too small.", "r²SCAN puts europium's filled 4f states too high, so the real gap may be much wider than r²SCAN's.", "The ground state's two gaps alone don't show whether spin–orbit coupling has inverted the bands.", "With spin–orbit coupling a gap in r²SCAN is usually too narrow, unless the bands are inverted, so it needn't be nearer the real one than the gap without."], "caution": "Some of these results are doubtful; see the notes after them.", "values": {"magnetic_order": "ferromagnetic", "kind_of_order_is_decided_in_this_method": false, "net_moment_μB_per_formula_unit": 14.0, "magnetisation_T": 1.09, "site_moments_μB": {"Eu": 6.7}, "with_spin_orbit": {"sizes_of_spin_moments_μB": {"Eu": 6.67}, "net_spin_moment_μB_per_formula_unit": 13.96}, "without_it_on_the_same_k_points": {"sizes_of_spin_moments_μB": {"Eu": 6.7}, "net_spin_moment_μB_per_formula_unit": 14.0}, "list_of_orders": [{"order": "parallel spins", "energy_meV_per_magnetic_atom": 0}, {"order": "spins opposed in all of the Eu–Eu pairs at 4.00 Å, all at 4.15 Å and none at 5.93 Å", "energy_meV_per_magnetic_atom": 0.7}, {"order": "spins opposed in all of the Eu–Eu pairs at 4.00 Å, none at 4.15 Å and none at 5.93 Å", "energy_meV_per_magnetic_atom": 1.0}, {"order": "spins opposed in half of the Eu–Eu pairs at 4.00 Å, none at 4.15 Å and all at 5.93 Å", "energy_meV_per_magnetic_atom": 1.4}]}, "structure": {"cell": {"a": 10.128, "b": 5.934, "c": 5.993, "beta": 123.63}, "sites": [["La", "2a", 0, 0, 0], ["Eu", "4i", 0.2458, 0, 0.72], ["Ta", "2d", 0, 0.5, 0.5], ["O", "4i", 0.2803, 0, 0.1635], ["O", "8j", 0.0689, 0.265, 0.3461]], "relaxed_in": "r²SCAN", "starting_structure": "a calculated one from the Alexandria database"}, "ground_state": {"method": "r²SCAN", "program": "dft", "energy_above_hull_meV_per_atom": 58}, "notes_on_the_results": {"notes": ["By their coarse meshes of k-points, the list's energies can be several meV off.", "Another structure of this formula, one built by analogy with a form of Ca₂LaTaO₆, in space group Pc, lies 29 meV per atom below the crystal.", "Going by its formulas, the lowest mixture of competing phases holds more trivalent Eu than the crystal does. r²SCAN binds that ion too weakly, and so puts the crystal too low against that mixture.", "The magnetic order is undecided, since the lowest states are too close to rank with confidence. One of them has opposed spins and no net moment, and the values are for another. The pairs that O bridges at over 140° are Eu–O–Eu at 5.93 Å (147°).", "This is the lowest state found from 13 collinear starts. The list's distances and energies, per Eu, are from rougher runs with fewer k-points, on the structure relaxed from parallel spins. With the full k-points, and relaxed only where that promised a gain, the best other state lies 0.7 meV per Eu higher. The gap depends on the order: in r²SCAN and on the same k-points, another state, with opposed spins and no net moment, has a gap that is 0.13 eV wider. The list leaves out further states, from +1.7 up."]}}